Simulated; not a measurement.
{"material": "amorphous Sc₀.₇Si₀.₃O₁.₆₅ on Si", "family": "amorphous insulators on silicon, germanium and other cubic channels", "design": {"channel": "Si", "host": "Sc", "guest": "Si", "share": 0.3, "nitrogen": 0}, "what": "one periodic stack of amorphous Sc₀.₇Si₀.₃O₁.₆₅ and Si(001), with two interfaces", "formula": "Sc32O92Si102", "method": "A stack is periodic, with two abrupt interfaces on Si(001), and has no native oxide, interlayer, hydrogen or fixed charge. The insulator has just enough extra anions to take the electrons of the faces' cut bonds. The insulator was melted and quenched between the faces by the learned potential PET-MAD, with every mass set to 25 u, under restraints that keep the channel whole, its back bonds free of anions, the anions apart and the film unpolarised. Then r²SCAN relaxed it for up to about eight steps at one k-point, with the channel's inner planes held, and lined up the two sides by the potentials at their atoms. The insulator's edges are medians over 6 cells of the glass alone, which PET-MAD quenched and r²SCAN relaxed. They are from PBE0 with 1/ε∞ of exact exchange, in one snapshot of PET-MAD's zero-point and 300 K vibrations. The channel's edges are HSE06's at r²SCAN's lattice, with the valence edge raised as spin–orbit coupling raises r²SCAN's. The code is our DFT code, but for the channel's lattice and spin–orbit shift and the glass's ε∞, which are VASP's.", "check_against_measurements": {"summary": "This method failed its check, against internal photoemission from one group on 12 channels and photoemission from seven groups on silicon. Between channels, a change in the insulator's conduction edge over the channel's valence edge was 0.68 eV off (root mean square), where 0.5 was allowed and predicting no change gives 0.70. A change of insulator was 0.69 eV off for electrons, against 0.64, and 0.87 for holes, against 0.92. Without silica, both were about twice as far off as predicting no change. Against internal photoemission, the conduction edges of insulators other than silica lay 0.5 eV too low on silicon, on average, and 0.5 eV too high on germanium. Barriers for holes were 0.7 eV too high on average, and Al₂O₃'s and HfO₂'s on silicon 0.9 to 2.3 eV too high. Nine of the alloy channels weren't compared, SiGe among them. The channel's gap, which the barrier for electrons subtracts, is unchecked, as are the density, the permittivity and the bonds.", "properties": {}}, "caveats": ["The potential feels no long-range field, and it sets where the ions near the interface end up, and so the interface's dipole. Melting eight pairs again in r²SCAN moved their mean barriers by up to 0.7 eV, and the standard errors leave that out.", "A stack has a gap if r²SCAN gives it over 0.3 eV at its one k-point. The others are averaged in, and the mean is unsound if they are the majority.", "By our own rule, a cell is partly crystallised if its cations' strongest Bragg peak is over half a perfect crystal's. Glassy ones have 0.15 to 0.4 of it, and some lie between.", "The hybrid's gaps of these glasses can miss those of real films by about 2 eV either way. Silica's is 9.9 eV against a measured 8.9 (Afanas'ev and Stesmans, 2000)."], "against_photoemission": "This very pair wasn't compared. In the check's Sc₂O₃ on Si, the insulator's conduction edge over the channel's valence edge is 0.33 eV below one group's measured value, and the barrier for holes is 0.51 eV above what follows from that group's gap of the insulator. This design may miss by another amount.", "this_stack": {"electron_barrier_ev": 3.015, "hole_barrier_ev": 2.709, "r2scan_gap_at_one_k_point_ev": 0.707}, "mean_of_all_stacks": {"electron_barrier_ev": 2.138, "hole_barrier_ev": 3.585, "percent_with_a_gap": 100.0}, "partly_crystallised": false, "strongest_bragg_peak_of_the_cations": 0.248, "mean_atom_of_the_channel_faces": {"bonds_to_insulator_anions": 1.875, "bonds_to_insulator_cations": 0.0, "bonds_along_the_face": 0.0, "share_with_under_four_bonds": 0.125}, "largest_force_left_ev_angstrom": 0.094, "quench_ps": 13.8, "structure_from_learned_potential": {"lattice_angstrom": [[10.88, 0.0, 0.0], [0.0, 10.88, 0.0], [0.0, 0.0, 31.643]], "sites_fractional": [["Si", 0.0231, 0.0158, 0.4265], ["Si", 0.2219, 0.2363, 0.4354], ["Si", 0.9801, 0.4788, 0.4297], ["Si", 0.2787, 0.7661, 0.4311], ["Si", 0.4769, 0.9867, 0.4387], ["Si", 0.7654, 0.2841, 0.4268], ["Si", 0.5262, 0.523, 0.4302], ["Si", 0.7212, 0.7243, 0.415], ["Si", 0.1269, 0.3776, 0.3884], ["Si", 0.3779, 0.1331, 0.3932], ["Si", 0.1316, 0.8701, 0.3876], ["Si", 0.3809, 0.6257, 0.3875], ["Si", 0.6269, 0.3853, 0.3837], ["Si", 0.8719, 0.127, 0.389], ["Si", 0.6189, 0.8908, 0.389], ["Si", 0.8834, 0.6238, 0.3852], ["Si", 0.0005, 0.2505, 0.3448], ["Si", 0.2553, 0.0043, 0.346], ["Si", 0.0047, 0.7532, 0.3437], ["Si", 0.2524, 0.5019, 0.3452], ["Si", 0.4998, 0.2511, 0.3455], ["Si", 0.7512, 0.0034, 0.3448], ["Si", 0.5019, 0.7527, 0.3443], ["Si", 0.753, 0.5042, 0.3416], ["Si", 0.125, 0.125, 0.3008], ["Si", 0.375, 0.375, 0.3008], ["Si", 0.125, 0.625, 0.3008], ["Si", 0.375, 0.875, 0.3008], ["Si", 0.625, 0.125, 0.3008], ["Si", 0.875, 0.375, 0.3008], ["Si", 0.625, 0.625, 0.3008], ["Si", 0.875, 0.875, 0.3008], ["Si", 0.0, 0.0, 0.2579], ["Si", 0.25, 0.25, 0.2579], ["Si", 0.0, 0.5, 0.2579], ["Si", 0.25, 0.75, 0.2579], ["Si", 0.5, 0.0, 0.2579], ["Si", 0.75, 0.25, 0.2579], ["Si", 0.5, 0.5, 0.2579], ["Si", 0.75, 0.75, 0.2579], ["Si", 0.125, 0.375, 0.2149], ["Si", 0.375, 0.125, 0.2149], ["Si", 0.125, 0.875, 0.2149], ["Si", 0.375, 0.625, 0.2149], ["Si", 0.625, 0.375, 0.2149], ["Si", 0.875, 0.125, 0.2149], ["Si", 0.625, 0.875, 0.2149], ["Si", 0.875, 0.625, 0.2149], ["Si", 0.0, 0.25, 0.1719], ["Si", 0.25, 0.0, 0.1719], ["Si", 0.0, 0.75, 0.1719], ["Si", 0.25, 0.5, 0.1719], ["Si", 0.5, 0.25, 0.1719], ["Si", 0.75, 0.0, 0.1719], ["Si", 0.5, 0.75, 0.1719], ["Si", 0.75, 0.5, 0.1719], ["Si", 0.125, 0.125, 0.1289], ["Si", 0.375, 0.375, 0.1289], ["Si", 0.125, 0.625, 0.1289], ["Si", 0.375, 0.875, 0.1289], ["Si", 0.625, 0.125, 0.1289], ["Si", 0.875, 0.375, 0.1289], ["Si", 0.625, 0.625, 0.1289], ["Si", 0.875, 0.875, 0.1289], ["Si", 0.999, 0.0025, 0.0861], ["Si", 0.2467, 0.2524, 0.0874], ["Si", 0.0002, 0.4985, 0.0852], ["Si", 0.2537, 0.7479, 0.0844], ["Si", 0.5004, 0.9975, 0.0846], ["Si", 0.7492, 0.2495, 0.0846], ["Si", 0.4992, 0.5, 0.0849], ["Si", 0.7516, 0.7461, 0.0856], ["Si", 0.1235, 0.3734, 0.0427], ["Si", 0.3664, 0.1252, 0.0451], ["Si", 0.1315, 0.8807, 0.0429], ["Si", 0.3772, 0.624, 0.0397], ["Si", 0.621, 0.3709, 0.0408], ["Si", 0.8764, 0.1266, 0.0417], ["Si", 0.6245, 0.8652, 0.0422], ["Si", 0.8678, 0.609, 0.0401], ["Si", 0.0167, 0.2362, 0.9975], ["Si", 0.2264, 0.0313, 0.9983], ["Si", 0.9676, 0.7786, 0.0139], ["Si", 0.2617, 0.4811, 0.9993], ["Si", 0.4649, 0.2686, 0.0019], ["Si", 0.769, 0.9764, 0.0031], ["Si", 0.5267, 0.7217, 0.9954], ["Si", 0.7246, 0.5023, 0.9931], ["Si", 0.8663, 0.3493, 0.9194], ["Sc", 0.4783, 0.8512, 0.6801], ["O", 0.9298, 0.824, 0.7644], ["O", 0.0978, 0.6753, 0.5374], ["O", 0.5776, 0.0142, 0.6873], ["O", 0.2191, 0.0354, 0.6445], ["Sc", 0.4649, 0.4583, 0.5371], ["Sc", 0.4854, 0.753, 0.5876], ["O", 0.0403, 0.9501, 0.7019], ["O", 0.6291, 0.6143, 0.9825], ["O", 0.3204, 0.7778, 0.5524], ["O", 0.547, 0.2497, 0.7597], ["O", 0.0024, 0.456, 0.5503], ["O", 0.7102, 0.1511, 0.5367], ["Sc", 0.6228, 0.1791, 0.6538], ["O", 0.9205, 0.6291, 0.8154], ["Sc", 0.7915, 0.6326, 0.6605], ["Si", 0.8918, 0.7776, 0.8115], ["O", 0.7722, 0.4294, 0.9513], ["O", 0.4724, 0.0625, 0.8955], ["O", 0.3929, 0.5158, 0.8798], ["Sc", 0.6562, 0.0805, 0.747], ["Sc", 0.3081, 0.3448, 0.6262], ["O", 0.5021, 0.2957, 0.8832], ["O", 0.7137, 0.0056, 0.8683], ["O", 0.7997, 0.9882, 0.7164], ["O", 0.9925, 0.2222, 0.709], ["O", 0.5432, 0.9485, 0.7793], ["O", 0.6814, 0.0493, 0.6097], ["O", 0.9162, 0.0191, 0.6282], ["O", 0.9534, 0.5371, 0.6697], ["O", 0.1994, 0.5191, 0.9555], ["O", 0.4007, 0.371, 0.8147], ["O", 0.1168, 0.1286, 0.9864], ["Sc", 0.2262, 0.4548, 0.8972], ["O", 0.6129, 0.4814, 0.842], ["Sc", 0.6459, 0.4452, 0.6059], ["O", 0.9789, 0.1689, 0.5251], ["O", 0.8431, 0.8013, 0.6049], ["O", 0.4953, 0.2075, 0.9554], ["Sc", 0.8348, 0.1564, 0.5854], ["O", 0.8053, 0.5543, 0.6023], ["Sc", 0.2609, 0.9346, 0.5873], ["O", 0.8757, 0.3772, 0.4422], ["Si", 0.4197, 0.1952, 0.9094], ["O", 0.1469, 0.4732, 0.6326], ["O", 0.2297, 0.2626, 0.4861], ["O", 0.3084, 0.2418, 0.7483], ["Sc", 0.7452, 0.6928, 0.5609], ["O", 0.8629, 0.6457, 0.5175], ["O", 0.2741, 0.2251, 0.9082], ["O", 0.6169, 0.7785, 0.6446], ["O", 0.1403, 0.3279, 0.8582], ["O", 0.3026, 0.5412, 0.5365], ["Sc", 0.8721, 0.077, 0.8489], ["O", 0.3293, 0.9372, 0.715], ["O", 0.6794, 0.2557, 0.4668], ["Sc", 0.3776, 0.849, 0.77], ["Sc", 0.1859, 0.8636, 0.6741], ["Sc", 0.6567, 0.1192, 0.9126], ["O", 0.6325, 0.6321, 0.4407], ["O", 0.0443, 0.1051, 0.8755], ["Sc", 0.1379, 0.3167, 0.7336], ["O", 0.4906, 0.2563, 0.5225], ["O", 0.2326, 0.828, 0.8055], ["Si", 0.1065, 0.5524, 0.6757], ["Sc", 0.5858, 0.0113, 0.5485], ["O", 0.244, 0.7056, 0.4756], ["Sc", 0.7315, 0.5633, 0.805], ["Sc", 0.0559, 0.1351, 0.6586], ["Si", 0.0305, 0.0292, 0.52], ["O", 0.4466, 0.229, 0.6577], ["O", 0.4754, 0.7858, 0.9543], ["O", 0.2562, 0.2617, 0.572], ["Sc", 0.3329, 0.1252, 0.69], ["O", 0.5116, 0.0275, 0.4856], ["Si", 0.957, 0.8965, 0.5998], ["O", 0.8005, 0.2277, 0.8984], ["Sc", 0.1441, 0.9295, 0.8485], ["Si", 0.9128, 0.8898, 0.7194], ["Si", 0.2451, 0.6727, 0.5263], ["Si", 0.4839, 0.4227, 0.8545], ["Sc", 0.6082, 0.8866, 0.8346], ["O", 0.4775, 0.4713, 0.4733], ["O", 0.205, 0.2497, 0.6735], ["O", 0.0197, 0.3439, 0.7833], ["O", 0.2963, 0.9867, 0.9578], ["Si", 0.4203, 0.3219, 0.7671], ["O", 0.4135, 0.0292, 0.5684], ["O", 0.7099, 0.0365, 0.9623], ["O", 0.0949, 0.8571, 0.6101], ["O", 0.7449, 0.2877, 0.6171], ["Si", 0.9939, 0.5806, 0.5202], ["O", 0.0003, 0.2541, 0.6052], ["O", 0.6201, 0.5923, 0.7555], ["Sc", 0.3887, 0.892, 0.9135], ["O", 0.1752, 0.0263, 0.5339], ["O", 0.7411, 0.7666, 0.8173], ["Si", 0.1709, 0.1852, 0.8679], ["O", 0.9196, 0.4343, 0.8827], ["O", 0.0363, 0.5319, 0.4732], ["O", 0.9704, 0.2995, 0.9538], ["O", 0.3751, 0.8771, 0.4409], ["O", 0.5742, 0.6033, 0.5692], ["O", 0.9517, 0.887, 0.841], ["O", 0.233, 0.8252, 0.8888], ["O", 0.996, 0.9687, 0.4744], ["Si", 0.4719, 0.6025, 0.7524], ["O", 0.4374, 0.715, 0.7207], ["O", 0.7793, 0.4208, 0.7667], ["Sc", 0.6441, 0.4046, 0.725], ["O", 0.1621, 0.5711, 0.8556], ["O", 0.3638, 0.833, 0.6325], ["Sc", 0.959, 0.4349, 0.6144], ["O", 0.8547, 0.7881, 0.687], ["O", 0.8074, 0.1267, 0.7922], ["O", 0.1469, 0.6925, 0.6778], ["O", 0.124, 0.1236, 0.4325], ["O", 0.6683, 0.4963, 0.6703], ["O", 0.8754, 0.8713, 0.9892], ["Sc", 0.8729, 0.2638, 0.7551], ["Sc", 0.3067, 0.6942, 0.8478], ["Sc", 0.3407, 0.1539, 0.5286], ["O", 0.4422, 0.4555, 0.7391], ["O", 0.2452, 0.0873, 0.8398], ["O", 0.6646, 0.3971, 0.5393], ["O", 0.7167, 0.2324, 0.7077], ["O", 0.6175, 0.836, 0.5538], ["O", 0.9428, 0.9505, 0.5518], ["Sc", 0.0988, 0.2964, 0.5427], ["O", 0.4054, 0.6536, 0.7941], ["O", 0.3688, 0.3775, 0.9886], ["Si", 0.6398, 0.2687, 0.516], ["Sc", 0.0228, 0.4681, 0.8316], ["Sc", 0.7388, 0.9203, 0.6535], ["O", 0.4634, 0.8122, 0.8592], ["O", 0.4609, 0.4132, 0.6012], ["O", 0.1551, 0.4846, 0.7174]]}, "structure_after_r2scan": {"lattice_angstrom": [[10.88, 0.0, 0.0], [0.0, 10.88, 0.0], [0.0, 0.0, 31.643]], "sites_fractional": [["Si", 0.0233, 0.023, 0.4281], ["Si", 0.2312, 0.2354, 0.4291], ["Si", 0.9789, 0.4751, 0.4292], ["Si", 0.2771, 0.7674, 0.4296], ["Si", 0.4721, 0.9882, 0.4378], ["Si", 0.7619, 0.2831, 0.4269], ["Si", 0.5223, 0.5237, 0.4303], ["Si", 0.7185, 0.7224, 0.4142], ["Si", 0.1262, 0.3785, 0.387], ["Si", 0.3806, 0.1297, 0.3897], ["Si", 0.1268, 0.8722, 0.3889], ["Si", 0.3794, 0.6268, 0.387], ["Si", 0.6237, 0.3847, 0.3845], ["Si", 0.8708, 0.128, 0.3896], ["Si", 0.6189, 0.8926, 0.3898], ["Si", 0.8844, 0.6239, 0.3856], ["Si", 0.9991, 0.25, 0.3445], ["Si", 0.2528, 0.0017, 0.3454], ["Si", 0.0046, 0.7536, 0.3437], ["Si", 0.2521, 0.5029, 0.3442], ["Si", 0.5015, 0.2514, 0.3442], ["Si", 0.7516, 0.0036, 0.3448], ["Si", 0.5023, 0.7525, 0.3442], ["Si", 0.7512, 0.5028, 0.342], ["Si", 0.125, 0.125, 0.3008], ["Si", 0.375, 0.375, 0.3008], ["Si", 0.125, 0.625, 0.3008], ["Si", 0.375, 0.875, 0.3008], ["Si", 0.625, 0.125, 0.3008], ["Si", 0.875, 0.375, 0.3008], ["Si", 0.625, 0.625, 0.3008], ["Si", 0.875, 0.875, 0.3008], ["Si", 0.0, 0.0, 0.2579], ["Si", 0.25, 0.25, 0.2579], ["Si", 0.0, 0.5, 0.2579], ["Si", 0.25, 0.75, 0.2579], ["Si", 0.5, 0.0, 0.2579], ["Si", 0.75, 0.25, 0.2579], ["Si", 0.5, 0.5, 0.2579], ["Si", 0.75, 0.75, 0.2579], ["Si", 0.125, 0.375, 0.2149], ["Si", 0.375, 0.125, 0.2149], ["Si", 0.125, 0.875, 0.2149], ["Si", 0.375, 0.625, 0.2149], ["Si", 0.625, 0.375, 0.2149], ["Si", 0.875, 0.125, 0.2149], ["Si", 0.625, 0.875, 0.2149], ["Si", 0.875, 0.625, 0.2149], ["Si", 0.0, 0.25, 0.1719], ["Si", 0.25, 0.0, 0.1719], ["Si", 0.0, 0.75, 0.1719], ["Si", 0.25, 0.5, 0.1719], ["Si", 0.5, 0.25, 0.1719], ["Si", 0.75, 0.0, 0.1719], ["Si", 0.5, 0.75, 0.1719], ["Si", 0.75, 0.5, 0.1719], ["Si", 0.125, 0.125, 0.1289], ["Si", 0.375, 0.375, 0.1289], ["Si", 0.125, 0.625, 0.1289], ["Si", 0.375, 0.875, 0.1289], ["Si", 0.625, 0.125, 0.1289], ["Si", 0.875, 0.375, 0.1289], ["Si", 0.625, 0.625, 0.1289], ["Si", 0.875, 0.875, 0.1289], ["Si", 0.9984, 0.0023, 0.0863], ["Si", 0.247, 0.2515, 0.0874], ["Si", 0.0002, 0.4981, 0.0855], ["Si", 0.2538, 0.7474, 0.0848], ["Si", 0.5004, 0.9968, 0.085], ["Si", 0.7488, 0.2495, 0.0849], ["Si", 0.4987, 0.499, 0.085], ["Si", 0.751, 0.7465, 0.0859], ["Si", 0.1216, 0.3718, 0.0431], ["Si", 0.3661, 0.1224, 0.0451], ["Si", 0.1313, 0.8797, 0.0433], ["Si", 0.3753, 0.6219, 0.0401], ["Si", 0.6191, 0.368, 0.0409], ["Si", 0.8738, 0.1249, 0.0421], ["Si", 0.6225, 0.8638, 0.0427], ["Si", 0.8659, 0.6068, 0.0405], ["Si", 0.0144, 0.2336, 0.9989], ["Si", 0.2239, 0.0301, 0.9987], ["Si", 0.9636, 0.7796, 0.016], ["Si", 0.2604, 0.4781, 0.0], ["Si", 0.462, 0.2663, 0.002], ["Si", 0.7665, 0.9743, 0.0039], ["Si", 0.5249, 0.7191, 0.9969], ["Si", 0.7208, 0.5014, 0.9942], ["Si", 0.8609, 0.3455, 0.9213], ["Sc", 0.4702, 0.8412, 0.6786], ["O", 0.9204, 0.8011, 0.7612], ["O", 0.088, 0.6818, 0.533], ["O", 0.5701, 0.0013, 0.6875], ["O", 0.2106, 0.0312, 0.6429], ["Sc", 0.458, 0.4517, 0.5373], ["Sc", 0.4789, 0.7493, 0.5859], ["O", 0.0341, 0.9388, 0.7024], ["O", 0.6267, 0.613, 0.9826], ["O", 0.3148, 0.7608, 0.5512], ["O", 0.5377, 0.2381, 0.7604], ["O", 0.0031, 0.463, 0.5509], ["O", 0.7126, 0.1493, 0.537], ["Sc", 0.6061, 0.1664, 0.6547], ["O", 0.9143, 0.6187, 0.8157], ["Sc", 0.7898, 0.612, 0.6644], ["Si", 0.8852, 0.7659, 0.8096], ["O", 0.7695, 0.43, 0.9524], ["O", 0.4681, 0.0533, 0.8964], ["O", 0.3873, 0.5063, 0.8802], ["Sc", 0.6505, 0.0661, 0.747], ["Sc", 0.2989, 0.3337, 0.6243], ["O", 0.4958, 0.2855, 0.8831], ["O", 0.7097, 0.9956, 0.8691], ["O", 0.7902, 0.9696, 0.7165], ["O", 0.9869, 0.2091, 0.7131], ["O", 0.5353, 0.9363, 0.7798], ["O", 0.6691, 0.0391, 0.6095], ["O", 0.9024, 0.0121, 0.6323], ["O", 0.9543, 0.525, 0.6702], ["O", 0.1978, 0.5172, 0.9563], ["O", 0.3916, 0.3607, 0.8153], ["O", 0.1157, 0.1285, 0.9866], ["Sc", 0.2204, 0.4473, 0.8985], ["O", 0.6048, 0.4699, 0.8412], ["Sc", 0.6338, 0.4422, 0.6077], ["O", 0.0271, 0.2086, 0.5176], ["O", 0.8373, 0.8155, 0.5947], ["O", 0.4914, 0.2019, 0.9558], ["Sc", 0.8199, 0.1534, 0.5908], ["O", 0.7976, 0.5529, 0.6046], ["Sc", 0.2557, 0.9313, 0.5857], ["O", 0.872, 0.3771, 0.4412], ["Si", 0.4146, 0.1858, 0.9101], ["O", 0.1483, 0.4656, 0.6327], ["O", 0.2599, 0.2708, 0.4781], ["O", 0.2996, 0.2338, 0.7486], ["Sc", 0.7373, 0.6878, 0.5608], ["O", 0.852, 0.6404, 0.5155], ["O", 0.2688, 0.2155, 0.9094], ["O", 0.6088, 0.7705, 0.6417], ["O", 0.1351, 0.3194, 0.8596], ["O", 0.2736, 0.521, 0.5308], ["Sc", 0.8675, 0.0606, 0.8484], ["O", 0.321, 0.9272, 0.7133], ["O", 0.678, 0.2575, 0.4677], ["Sc", 0.3722, 0.8391, 0.7683], ["Sc", 0.1767, 0.8582, 0.6718], ["Sc", 0.6524, 0.1123, 0.9129], ["O", 0.6297, 0.6322, 0.4399], ["O", 0.0386, 0.0961, 0.8752], ["Sc", 0.1303, 0.3107, 0.7347], ["O", 0.4924, 0.2548, 0.5247], ["O", 0.2305, 0.8213, 0.8054], ["Si", 0.1069, 0.5442, 0.676], ["Sc", 0.5845, 0.0084, 0.5485], ["O", 0.2433, 0.6987, 0.473], ["Sc", 0.7252, 0.5527, 0.8053], ["Sc", 0.0421, 0.1318, 0.6604], ["Si", 0.0422, 0.062, 0.5196], ["O", 0.4315, 0.2177, 0.6566], ["O", 0.4711, 0.7827, 0.956], ["O", 0.2557, 0.2716, 0.5652], ["Sc", 0.3186, 0.1171, 0.6901], ["O", 0.4993, 0.0353, 0.485], ["Si", 0.9507, 0.9101, 0.5969], ["O", 0.7921, 0.2253, 0.9012], ["Sc", 0.1409, 0.9219, 0.8479], ["Si", 0.9062, 0.875, 0.7174], ["Si", 0.235, 0.6642, 0.5233], ["Si", 0.4763, 0.4122, 0.8547], ["Sc", 0.6015, 0.8771, 0.8356], ["O", 0.476, 0.4772, 0.4746], ["O", 0.1926, 0.2437, 0.674], ["O", 0.0127, 0.3359, 0.7849], ["O", 0.2892, 0.9836, 0.9575], ["Si", 0.4123, 0.3121, 0.7678], ["O", 0.411, 0.0247, 0.5676], ["O", 0.7053, 0.0304, 0.9628], ["O", 0.0858, 0.86, 0.6064], ["O", 0.7099, 0.2773, 0.618], ["Si", 0.9849, 0.5815, 0.5196], ["O", 0.9679, 0.2498, 0.6156], ["O", 0.6162, 0.583, 0.7553], ["Sc", 0.3828, 0.8842, 0.9147], ["O", 0.1832, 0.0246, 0.5317], ["O", 0.7352, 0.7582, 0.8167], ["Si", 0.1657, 0.177, 0.8691], ["O", 0.9156, 0.4285, 0.8842], ["O", 0.0365, 0.5176, 0.4747], ["O", 0.9663, 0.2963, 0.9552], ["O", 0.372, 0.8775, 0.4418], ["O", 0.5636, 0.5979, 0.5682], ["O", 0.9477, 0.8777, 0.8376], ["O", 0.2279, 0.8172, 0.8885], ["O", 0.9917, 0.9898, 0.4771], ["Si", 0.4682, 0.5935, 0.7522], ["O", 0.434, 0.7036, 0.7193], ["O", 0.7721, 0.4099, 0.7675], ["Sc", 0.6365, 0.3893, 0.7266], ["O", 0.1584, 0.5633, 0.8564], ["O", 0.3559, 0.8289, 0.6307], ["Sc", 0.9642, 0.4305, 0.6129], ["O", 0.854, 0.7785, 0.6816], ["O", 0.7998, 0.1119, 0.7926], ["O", 0.145, 0.6851, 0.6759], ["O", 0.1327, 0.1234, 0.4325], ["O", 0.6608, 0.4834, 0.6723], ["O", 0.8746, 0.8706, 0.9899], ["Sc", 0.8668, 0.2528, 0.7573], ["Sc", 0.303, 0.6864, 0.848], ["Sc", 0.3426, 0.1462, 0.5253], ["O", 0.4369, 0.4456, 0.7401], ["O", 0.2415, 0.0801, 0.8409], ["O", 0.6618, 0.3971, 0.5409], ["O", 0.7081, 0.2186, 0.7086], ["O", 0.6087, 0.8311, 0.5511], ["O", 0.9482, 0.0069, 0.5561], ["Sc", 0.1432, 0.3516, 0.5243], ["O", 0.4021, 0.6474, 0.7936], ["O", 0.3666, 0.3747, 0.9881], ["Si", 0.641, 0.2681, 0.5174], ["Sc", 0.0184, 0.4603, 0.833], ["Sc", 0.732, 0.9092, 0.6518], ["O", 0.4597, 0.8016, 0.8613], ["O", 0.4474, 0.4149, 0.6018], ["O", 0.1533, 0.479, 0.7183]]}, "definitions": "The barrier for holes is the channel's valence edge less the insulator's, and that for electrons is the insulator's conduction edge less the channel's. By our own rule, the glass's valence edge passes over one filled level for every 20 anions, which in oxides usually puts it 0.2 to 0.7 eV under the highest, and with nitrogen can put it further. Its conduction edge passes over up to as many empty levels that are spread over fewer than ten atoms.", "run_times": ["r²SCAN and HSE06 on the channel's crystal in our DFT code (8 atoms): 26 s on 16 vCPUs (Intel Xeon).", "melt, quench and vibrations of the glass with PET-MAD, 6 runs (106 atoms): 912 to 1,011 s each on 4 vCPUs (Intel Xeon).", "r²SCAN relaxation of the glass in our DFT code, 6 runs (106 atoms): 208 to 504 s each on 16 vCPUs (AMD EPYC, Intel Xeon).", "levels of the glass in our DFT code, once with HSE06 and twice with dielectric-dependent PBE0, 6 runs (106 atoms): 251 to 939 s each on 16 vCPUs (AMD EPYC, Intel Xeon).", "melt and quench of the insulator on the channel with PET-MAD, 10 runs (226 atoms): 924 to 1,342 s each on 16 vCPUs (AMD EPYC).", "r²SCAN relaxation of the stack in our DFT code, 10 runs (226 atoms): 119 to 184 s each on 16 vCPUs (AMD EPYC, Intel Xeon)."]}